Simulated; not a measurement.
{"formula": "Nb3ICl7", "space_group": "P3m1", "property": "band gap", "method": {"name": "HSE06, without phonons or spin–orbit coupling", "program": "dft", "known_error": "We have no test on such magnets, and in our tests on 44 magnetic insulators of 3d metals HSE06 missed the measured gap by 0.7 eV on average."}, "notes": ["Whether the gap is direct is judged in the zone of the magnetic cell, which is twice as large as the crystal's primitive cell and folds its bands.", "Spin–orbit coupling, which is left out, may narrow this gap.", "In our tests on 207 iodides, it took 0.2 eV off the gap in the median, and up to 0.5.", "An atomic sphere holds only a third to three quarters of a 4d or 5d ion's spin.", "The remaining notes are on the crystal's structure and ground state.", "r²SCAN+rVV10 can choose the wrong magnetic order, or give one to a crystal that really has none."], "values": {"band_gap_eV": 1.08, "gap_type": "indirect", "least_direct_gap_eV": 1.3, "band_gap_with_spin_orbit_eV": null, "sizes_of_the_largest_moments_within_atomic_spheres_μB": {"Nb": 0.17}}, "structure": {"cell": {"a": 6.828, "c": 6.824}, "sites": [["Nb", "3d", 0.1386, 0.8614, 0], ["I", "1a", 0, 0, 0.3216], ["Cl", "1b", "1/3", "2/3", 0.798], ["Cl", "3d", 0.5012, 0.4988, 0.1919], ["Cl", "3d", 0.8342, 0.1658, 0.762]], "relaxed_in": "r²SCAN+rVV10", "starting_structure": "a calculated one from the Alexandria database"}, "ground_state": {"method": "r²SCAN+rVV10", "program": "dft", "energy_above_hull_meV_per_atom": 15, "band_gap_eV": 0.49, "band_gap_with_spin_orbit_eV": 0.48, "magnetic_order": "antiferromagnetic"}, "notes_on_the_results": {"notes": ["HSE06 with spin–orbit coupling isn't set up here for magnets. The change that the coupling makes in r²SCAN+rVV10 would leave a gap of 1.08 eV, but what it does to this partly filled shell there needn't hold in HSE06."]}, "run_times": {"this_property": ["HSE06 single point with band energies (22 atoms, 18 k-points, bands at 4 k-points, spin-polarised): 75 s on 16 vCPUs (AMD EPYC)."]}}